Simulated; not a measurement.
{"formula": "VCo3", "space_group": "P6_3/mmc", "property": "relaxed structure and ground state", "method": {"name": "r²SCANh", "program": "dft", "in_general": "The crystal is relaxed with density functional theory in a plane-wave PAW code, using r²SCANh, a hybrid of r²SCAN with a tenth of exact exchange, with spin. DFT starts from a learned potential's guess (PET-MAD or PET-OMat) where that lies near the starting structure, and from the starting structure too where the guess goes far. A few collinear magnetic orders are tried wherever a moment survives, and the relaxation keeps the starting symmetry unless such an order lowers it. All this is at 0 K, for perfectly ordered crystals, without zero-point energy, spin–orbit coupling, a Hubbard U or long-range dispersion forces. Here r²SCAN relaxes each crystal first and searches its magnetic orders. r²SCANh then relaxes it again on a coarser k-mesh, and its energy is corrected to the usual mesh by the change that r²SCAN shows between the two. That leaves an error of about 2 meV per atom in an insulator, and up to 20 in a metal. Where both functionals give a crystal no moments and a gap of over 0.15 eV, and r²SCAN shows that the coarser mesh displaces its structure, that is corrected in the same way.", "caveats": ["In a magnetic alloy or element, r²SCANh has several states of the d orbitals, and one of lower symmetry may lie below this one. In our tests in HSE06 one did in four of eight such metals, by 0.04 to 0.21 eV per atom.", "The hcp Co that was compared keeps the crystal's symmetry. In our tests in HSE06, a state of its d orbitals with lower symmetry lay up to 0.11 eV per atom below that, though still above fcc Co."]}, "notes": ["In a magnetic alloy or element, r²SCANh has several states of the d orbitals, and one of lower symmetry may lie below this one. In our tests in HSE06 one did in four of eight such metals, by 0.04 to 0.21 eV per atom.", "r²SCANh began from r²SCAN's result, and ran on a coarser k-mesh. Its energy is corrected to the usual mesh by the change that r²SCAN shows between the two, which in a metal leaves it uncertain by 5 to 20 meV per atom.", "The hcp Co that was compared keeps the crystal's symmetry. In our tests in HSE06, a state of its d orbitals with lower symmetry lay up to 0.11 eV per atom below that, though still above fcc Co."], "structure": {"cell": {"a": 5.11, "c": 12.676}, "sites": [["V", "2b", 0, 0, 0.25], ["V", "4f", "1/3", "2/3", 0.0859], ["Co", "6h", 0.5038, 0.0076, 0.25], ["Co", "12k", 0.1657, 0.3314, 0.5816]], "relaxed_in": "r²SCANh", "starting_structure": "a calculated one from the Materials Project", "before_relaxation": {"space_group": "P6_3/mmc", "cell": {"a": 4.924, "c": 12.012}, "sites": [["V", "2b", 0, 0, 0.25], ["V", "4f", "1/3", "2/3", 0.089], ["Co", "6h", 0.5047, 0.0094, 0.25], ["Co", "12k", 0.1662, 0.3324, 0.5825]]}}, "values": {"volume_Å3_per_atom": 11.94, "density_g_per_cm3": 7.92, "formation_energy_eV_per_atom": 0.045, "band_gap_eV": 0.0, "magnetic_order": "ferrimagnetic", "net_spin_moment_μB_per_formula_unit": 2.22, "largest_atomic_spin_moment_μB": 2.15}, "notes_on_the_results": {"notes": ["Relaxed VCo₃: space group P6_3/mmc, 24 atoms in the primitive cell, 11.94 Å³ per atom, 7.92 g/cm³", "Neighbours: V1 has 12 Co (6 at 2.56 and 6 at 2.59 Å) [anticuboctahedron]. V2 has 12 Co (6 at 2.56, 3 at 2.57 and 3 at 2.59 Å) [cuboctahedron]. Co1 has 8 Co (2 at 2.50, 4 at 2.59 and 2 at 2.61 Å) and 4 V (2 at 2.56 and 2 at 2.57 Å) [anticuboctahedron]. Co2 has 8 Co (4 at 2.54, 2 at 2.57 and 2 at 2.59 Å) and 4 V (2 at 2.56 and 2 at 2.59 Å) [cuboctahedron]. The shortest V–V distance is 3.61 Å.", "Formation energy: 0.045 eV per atom, from bcc V (space group Im-3m, ferromagnetic in the lowest state that our search found in r²SCANh, unlike the real metal) and ferromagnetic fcc Co (space group Fm-3m; r²SCANh puts this form 136 meV per atom lower than hcp Co).", "Magnetism: ferrimagnetic, with a net moment of 2.22 μB per formula unit (μ₀M = 0.541 T). Spins are parallel out to 2.54 Å, and opposed in all of the Co1–V1 pairs at 2.56 Å and in all of the Co2–V2 pairs at 2.56 Å. The moments within atomic spheres, whose radii are about 0.4 of each atom's shortest bond and so grow with it, are V1 −2.15, V2 −2.04, Co1 1.77, Co2 1.59 μB. This order is the lowest that a search in r²SCAN found from 86 collinear starts.", "r²SCAN had relaxed the crystal to 10.85 Å³ per atom.", "Band gap (r²SCANh): none, so it is a metal."]}, "run_times": {"this_calculation": ["r²SCAN single point (24 atoms, 50 k-points, spin-polarised): 73 s on 4 vCPUs (AMD EPYC).", "r²SCAN single point, 46 runs (24 atoms, 147 k-points, spin-polarised, light settings): 16 s to 7.9 min each on 16 vCPUs, summing to 1.8 h.", "r²SCAN single point, 35 runs (spin-polarised, light settings): from 1.8 min to 27 min (both of those: 24 atoms, 147 k-points) on 32 vCPUs, summing to 3.4 h.", "r²SCAN relaxation, 3 runs (spin-polarised): from 27 s (24 atoms, 192 k-points, 5 steps) to 89 s (48 atoms, 128 k-points, 6 steps) on 16 vCPUs, summing to 2.6 min.", "r²SCAN single point, 2 runs (24 atoms): 11 s (147 k-points, light settings) and 21 s (50 k-points, spin-polarised) on 4 vCPUs (AMD EPYC).", "r²SCAN single point, 8 runs (spin-polarised): from 14 s (24 atoms, 147 k-points, light settings) to 1.9 min (48 atoms, 200 k-points) on 16 vCPUs (AMD EPYC), summing to 4.5 min.", "r²SCAN single point, with its SCF unconverged, 23 runs (spin-polarised, light settings): from 2.5 min to 20 min (both of those: 24 atoms, 147 k-points) on 16 vCPUs, summing to 2.8 h.", "r²SCANh single point, 4 runs (24 atoms, 50 k-points, spin-polarised): 8.3 to 12 min each on 32 vCPUs (AMD EPYC), summing to 42 min.", "r²SCANh single point, with its SCF unconverged (24 atoms, 50 k-points, spin-polarised): 2.5 min on 32 vCPUs (AMD EPYC).", "r²SCANh relaxation (24 atoms, 50 k-points, spin-polarised, 11 steps): 57 min on 32 vCPUs (Intel Xeon).", "Together these used 240 vCPU-hours."]}}